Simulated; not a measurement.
{"formula": "RbTlWBr6", "space_group": "P-31c", "property": "orbital make-up of the electronic states", "method": {"name": "r²SCAN+U+rVV10 (U = 3 eV on W), with Löwdin's projections of the states", "program": "our DFT code", "known_error": "In our tests on eleven compounds of Cr to Ni, VASP's U, which acts on other orbitals than our DFT code's, gave the d states 1 to 9 points more of the valence edge, in one made the lowest empty state another band's, and moved the d states' centre up by up to 0.4 eV and the anion's p down by up to 0.6 in the five where those were compared, while another choice of orbitals often changes a share by 10 to 60% of itself."}, "notes": ["Our DFT code projects the states on free atoms' orbitals, made orthogonal by Löwdin's method, and our own script averages over energy, so counts and shares are approximate.", "A shell's centre is the mean energy of the middle 80% of its filled states, over all its element's atoms, and its marks are the means around their 10% and 90% points. Its count includes its share of the bonds, so a formally empty shell has one too.", "Energies are from the valence-band top, and states are counted down to −17 eV. A shell may have gaps between its marks, so its centre is a mean and needn't be a level. Weight in a distant band can pull a mark far out, and the centre too.", "The U lowers the filled states of the shell that it acts on and raises the empty ones, so these figures depend on its size.", "The shares of the highest filled and the lowest empty state are means over any states that are degenerate with them. Those within 0.3 eV can differ, since a flatter band nearby can outweigh that state.", "The rest of the states lies in shells that aren't named, such as most elements' outer s, or in no orbital, as between the atoms. Most metals' empty p shells aren't projected on, so their neighbours' counts and shares take in part of that weight.", "These states are calculated without spin–orbit coupling, which would split Br 4p, Rb 4p, Tl 6p and W 5d.", "The remaining notes are on the crystal's structure and ground state.", "The magnetic orders were compared without spin–orbit coupling, which is strong on W, and can change which is lowest.", "r²SCAN+U+rVV10 can choose the wrong magnetic order, or give one to a crystal that really has none."], "caution": "The crystal's structure or ground state is in some doubt; see the notes after the results.", "structure": {"cell": {"a": 7.915, "c": 12.195}, "sites": [["Rb", "2b", 0, 0, 0], ["Tl", "2c", "1/3", "2/3", 0.25], ["W", "2d", "2/3", "1/3", 0.25], ["Br", "12i", 0.068, 0.4059, 0.6284]], "relaxed_in": "r²SCAN+U+rVV10 (U = 3 eV on W)", "starting_structure": "a calculated one from the Alexandria database"}, "values": {"filled_shells": {"Rb 4p": {"electrons_per_atom": 6.0, "centre_eV": -10.13, "lower_mark_eV": -10.2, "upper_mark_eV": -10.1}, "Tl 6s": {"electrons_per_atom": 2.0, "centre_eV": -3.79, "lower_mark_eV": -5.1, "upper_mark_eV": -0.7}, "Tl 6p": {"electrons_per_atom": 0.8, "centre_eV": null, "lower_mark_eV": null, "upper_mark_eV": -1.3}, "W 5d": {"electrons_per_atom": 4.3, "centre_eV": null, "lower_mark_eV": null, "upper_mark_eV": -0.6}, "Br 4p": {"electrons_per_atom": 5.4, "centre_eV": -2.24, "lower_mark_eV": -4.1, "upper_mark_eV": -0.9}}, "shares_within_0.3_eV_of_the_valence_band_top_percent": {"Br 4p": 60, "W 5d": 26, "Tl 6s": 12, "Tl 6p": 1, "the rest": 2}, "shares_within_0.3_eV_of_the_conduction_band_bottom_percent": {"W 5d": 69, "Br 4p": 26, "Tl 6p": 2, "Tl 6s": 1, "the rest": 2}, "shares_of_the_highest_filled_state_percent": {"Br 4p": 62, "W 5d": 24, "Tl 6s": 13, "the rest": 1}, "shares_of_the_lowest_empty_state_percent": {"W 5d": 72, "Br 4p": 24, "Tl 6p": 3, "the rest": 2}, "other_spins_edge_below_the_valence_band_top_eV": 0.74, "other_spins_edge_above_the_conduction_band_bottom_eV": 1.15, "top_and_bottom_have_opposite_spins": false}, "ground_state": {"method": "r²SCAN+U+rVV10", "program": "our DFT code", "energy_above_hull_meV_per_atom": 97, "magnetic_order": "ferromagnetic"}, "notes_on_the_results": {"notes": ["Part of Tl 6p lies far down, among the s bands, which pull its lower mark down to −14.6 eV, and can pull its centre too, which comes out at −4.56 eV, so neither is given as a value.", "Part of W 5d lies far down, among the s bands, which pull its lower mark down to −7.1 eV, and can pull its centre too, which comes out at −3.38 eV, so neither is given as a value.", "The highest energy at which Rb 4p holds most of the states is −10.06 eV, and the next band begins 4.80 eV above that.", "The remaining notes are on the crystal's structure and ground state.", "The electrons with a U may settle in several states, and this is the lowest that a search found in this cell.", "The gap in r²SCAN+U+rVV10 may be too narrow, but a U on Mo or W can also open a gap in a crystal that is really a metal."]}, "run_times": {"this_property": ["Our DFT code, r²SCAN+U+rVV10 single point with density of states (18 atoms, 48 k-points, 320-point k-mesh for the density of states, spin-polarised): 81 s on 16 vCPUs (Intel Xeon)."]}}